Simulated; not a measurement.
{"formula": "Ca3Al2N4", "space_group": "C2/c", "property": "surface energy and band edges", "of": {"face": "(1 1 0)", "termination": "Ca, with N at 0.24 Å beneath it as cut"}, "method": {"name": "r²SCAN on a slab, with HSE06 for the band edges that are marked so", "program": "dft", "known_error": "In our tests on ten faces, ionisation energies were on average 0.4 eV off in HSE06 and 0.8 in r²SCAN, and up to 1.1 and 1.7 too low (MgO), and seven faces' affinities 0.3 and 0.4 eV off on average, and up to 0.9 and 1.2; the surface energy is untested."}, "notes": ["The band edges are the crystal's own, and leave out the face's states in the gap.", "The cut breaks 16.3 Ca–N (2.52 to 2.63 Å) and 5.4 Al–N (1.92 Å) bonds per nm², for the two new faces together.", "The slab is bare and stoichiometric. A learned potential (PET-OMat) chose its cut and starting positions, from which r²SCAN relaxed it, with its middle held. A reconstruction may have been missed.", "The remaining notes are on the crystal's structure and ground state.", "The gap in r²SCAN is typically 20 to 30% too narrow, by our tests."], "caution": "Some of these results are doubtful; see the notes after them.", "values": {"surface_energy_J_per_m2": 1.45, "ionisation_energy_eV": 3.22, "electron_affinity_eV": 0.26, "ionisation_energy_hse06_eV": 3.61, "electron_affinity_hse06_eV": -0.14, "gap_at_face_eV": 2.01, "empty_surface_states_below_conduction_bottom_eV": 0.95, "tensile_surface_stress_averaged_over_directions_N_per_m": 1.4, "outer_atoms_move_out_from_slab_middle_A": {"Ca": -0.02}}, "structure": {"cell": {"a": 10.553, "b": 8.23, "c": 5.495, "beta": 92.14}, "sites": [["Ca", "4e", 0, 0.1014, 0.25], ["Ca", "8f", 0.1157, 0.362, 0.546], ["Al", "8f", 0.2047, 0.1187, 0.912], ["N", "8f", 0.1221, 0.319, 0.0194], ["N", "8f", 0.1632, 0.0734, 0.5817]], "relaxed_in": "r²SCAN", "starting_structure": "a measured one from the Crystallography Open Database", "slab": {"atoms": 54, "thickness_A": 19.5, "surface_cell": {"a": 5.49, "b": 6.69, "gamma": 88.3}}}, "ground_state": {"method": "r²SCAN", "program": "dft", "energy_above_hull_meV_per_atom": 0, "magnetic_order": "none"}, "notes_on_the_results": {"notes": ["The lowest of the face's empty states lies only 1.21 eV under the vacuum level, and so may reach well outside the face.", "The surface stress isn't converged with thickness: a thinner slab gives 1.2 N/m."]}, "run_times": {"this_property": ["The learned potential PET-OMat, first guess at the structure, which DFT may not use (18 atoms): 11 s on 4 vCPUs (AMD EPYC).", "The learned potential PET-OMat, screening and relaxations of candidate slabs, 3 runs (at most 128 atoms): from 83 s (1 face) to 6.6 min (16 faces) on 16 vCPUs, summing to 10 min.", "r²SCAN relaxation in a fixed cell, 6 runs (cell with vacuum): from 13 s (36 atoms, 6 k-points, 5 steps) to 67 s (144 atoms, 4 k-points, 6 steps) on 16 vCPUs (AMD EPYC), summing to 2.7 min.", "r²SCAN single point, 7 runs (cell with vacuum): from 11 s (36 atoms, 12 k-points) to 57 s (144 atoms, 6 k-points) on 16 vCPUs (AMD EPYC), summing to 2.8 min.", "r²SCAN single point, 5 runs: from 15 s (18 atoms, 48 k-points) to 26 s (18 atoms, 66 k-points) on 4 vCPUs (AMD EPYC), summing to 1.7 min.", "r²SCAN single point with band energies, 3 runs (cell with vacuum): from 41 s (54 atoms, 12 k-points, bands at 29 k-points) to 2.6 min (144 atoms, 6 k-points, bands at 14 k-points) on 16 vCPUs (AMD EPYC), summing to 4.1 min.", "r²SCAN single point with band energies, 2 runs (18 atoms, bands at 1 k-point): 11 s (50 k-points) and 12 s (36 k-points) on 4 vCPUs (AMD EPYC).", "HSE06 single point with band energies (18 atoms, 50 k-points, bands at 2 k-points): 18 s on 16 vCPUs (AMD EPYC).", "HSE06 single point, 3 runs (cell with vacuum): from 32 s (36 atoms, 6 k-points) to 69 s (90 atoms, 2 k-points) on 16 vCPUs (AMD EPYC), summing to 2.3 min.", "Together these used 6.2 vCPU-hours.", "These runs were for 3 cuts of its faces together."]}}